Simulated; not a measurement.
{"formula": "ScCu12", "space_group": "I4/mmm", "property": "relaxed structure and formation energy", "method": {"name": "r²SCAN", "program": "dft", "known_error": "On alloys and other crystals with few anions or none in our tests, it missed measured formation enthalpies by 0.05 eV per atom and volumes by 1.5% on average. Its competing phases and elements may have used any of our builds. Put on one zero, their energies agreed within 0.13 meV per atom in nine of ten, but about one magnetic run in fifty ended in another state."}, "notes": ["A learned potential took the relaxation's first steps, and DFT finished it. No distortion of lower symmetry was looked for, except any that an order of spins or orbitals brings, so the crystal may be unstable against one.", "The hull is built from a list of measured and predicted phases of these elements, in the same method. Most of those were relaxed by a learned potential and then loosely by DFT, which in a few left the potential's cell as it was.", "In our tests the cohesive energies of 22 transition metals missed by 0.4 eV per atom on average, and a compound carries its elements' errors in proportion.", "The states at the Fermi level are averaged over about 0.1 eV.", "A label such as Cu1 counts that element's sites, in the structure's order.", "The formation energy is relative to hcp Sc (ferromagnetic in r²SCAN, unlike the real metal; the moments lower that metal by about 40 meV per Sc atom) and fcc Cu.", "Our list of phases has no other structure of this formula, so none was compared."], "structure": {"cell": {"a": 8.29, "c": 4.74}, "sites": [["Sc", "2a", 0, 0, 0], ["Cu", "8f", 0.25, 0.25, 0.25], ["Cu", "8i", 0.3535, 0, 0], ["Cu", "8j", 0.2832, 0.5, 0]], "relaxed_in": "r²SCAN", "before_relaxation": {"source": "a calculated one from the Alexandria database", "space_group": "I4/mmm", "cell": {"a": 8.393, "c": 4.801}, "sites": [["Sc", "2a", 0, 0, 0], ["Cu", "8f", 0.25, 0.25, 0.25], ["Cu", "8i", 0.3524, 0, 0], ["Cu", "8j", 0.2841, 0.5, 0]]}}, "values": {"formation_energy_eV_per_atom": -0.04, "energy_above_hull_meV_per_atom": 37, "cohesive_energy_eV_per_atom": 3.94, "band_gap_eV": 0.0, "states_at_fermi_level_per_eV_per_atom": 0.39, "unenhanced_sommerfeld_coefficient_mJ_per_K2_per_mol_of_atoms": 0.92, "density_g_per_cm3": 8.23, "volume_Å3_per_atom": 12.53, "magnetic_order": "none", "dimensions_of_bonding": 3, "is_polar": false, "nearest_neighbours_Å": {"Cu–Cu": 2.37, "Sc–Cu": 2.93}, "neighbours": {"Sc": "20 Cu (4 at 2.93, 8 at 2.97 and 8 at 3.16 Å)", "Cu1": "10 Cu (2 at 2.37, 4 at 2.40 and 4 at 2.54 Å) and 2 Sc at 3.16 Å [icosahedron]", "Cu2": "13 Cu at 2.43 to 2.93 Å and 1 Sc at 2.93 Å", "Cu3": "10 Cu at 2.40 to 2.64 Å and 2 Sc at 2.97 Å [distorted icosahedron]"}, "lowest_mixture_of_other_formulas": [{"formula": "Cu", "share_of_atoms": 0.538}, {"formula": "ScCu5", "space_group": "F-43m", "share_of_atoms": 0.462, "formation_energy_eV_per_atom": -0.166, "structure_is_by_analogy": true}], "energy_above_that_mixture_meV_per_atom": 37}, "notes_on_the_results": {"notes": ["The relaxed crystal is itself among the listed phases, one from Alexandria.", "No lower state came from starting with parallel or opposed spins."]}, "run_times": {"relaxation_and_ground_state": ["The learned potential PET-MAD, first guess at the structure, which DFT may not use (13 atoms): 10 s on 4 vCPUs (Intel Xeon).", "r²SCAN single point, 7 runs (13 atoms): from 9 s (256 k-points, light settings) to 24 s (648 k-points) on 4 vCPUs, summing to 1.8 min.", "r²SCAN single point, 3 runs (26 atoms, spin-polarised, light settings): from 14 s (90 k-points) to 53 s (128 k-points) on 16 vCPUs, summing to 85 s.", "r²SCAN relaxation (13 atoms, 256 k-points, 5 steps): 7 s on 16 vCPUs (AMD EPYC).", "r²SCAN single point with band energies (13 atoms, 320 k-points, bands at 145 k-points): 10 s on 16 vCPUs (AMD EPYC).", "Together these used 35 vCPU-minutes."]}}